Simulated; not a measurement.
{"formula": "SrTiVO5", "space_group": "C2/c", "property": "band gap and magnetic moments under pressure", "method": {"name": "r²SCAN+U (U = 1.4 eV on Ti and 1 eV on V), from cells of slightly less and more volume with the shape and atoms relaxed, at 0 K", "program": "dft", "known_error": "In our tests of r²SCAN on nine mostly stiff crystals without moments, the gap's dE/d ln V was on average 1.0 eV from the measured one and its dE/dP 7 meV per GPa, though a soft crystal's error per GPa can be many times that, and those tests say nothing of a magnet's slopes."}, "notes": ["The remaining notes are on the crystal's structure and ground state.", "r²SCAN+U can choose the wrong magnetic order, or give one to a crystal that really has none.", "A U can give moments to a compound with one d electron that really has none, as it does the metal SrVO₃, and VO₂, whose ions really pair."], "caution": "Some of these results are doubtful; see the notes after them.", "structure": {"cell": {"a": 6.699, "b": 9.246, "c": 7.217, "beta": 111.82}, "sites": [["Sr", "4e", 0, 0.3263, 0.25], ["Ti", "4a", 0, 0, 0], ["V", "4e", 0, 0.6814, 0.25], ["O", "4e", 0, 0.0593, 0.25], ["O", "8f", 0.0923, 0.2007, 0.6007], ["O", "8f", 0.187, 0.4391, 0.919]], "relaxed_in": "r²SCAN+U (U = 1.4 eV on Ti and 1 eV on V)", "starting_structure": "a calculated one from the Alexandria database"}, "values": {"gap_slope_with_pressure_meV_per_GPa": 7.3, "gap_slope_with_log_volume_eV": -0.84, "least_direct_gap_slope_with_log_volume_eV": -0.75, "log_moment_slope_with_log_volume": 0.21, "hydrostatic_bulk_modulus_GPa": 114}, "ground_state": {"method": "r²SCAN+U", "program": "dft", "energy_above_hull_meV_per_atom": 53, "band_gap_eV": 0.36, "magnetic_order": "ferromagnetic", "kind_of_order_is_decided_in_this_method": false}, "notes_on_the_results": {"notes": ["With 1% less and more volume (steps of 0.01 in ln V), and the shape and atoms relaxed, in the same magnetic order, the pressure changes by +1.17 and −1.12 GPa, which is a bulk modulus of 114 GPa. Each 1% of volume changes a by 0.58%, b by 0.18% and c by 0.40%, and the angles too.", "The r²SCAN+U gap changes by +8 meV when squeezed and by −8 meV when stretched, so dE/d ln V is −0.84 eV and dE/dP is 7.3 meV per GPa.", "The least direct gap changes by +7 meV when squeezed and by −8 meV when stretched, so its dE/d ln V is −0.75 eV and its dE/dP is 6.6 meV per GPa.", "The integral of the spin density's size, which is 0.15 μB per atom, changes by −0.21% when squeezed and by +0.22% when stretched, so d ln m/d ln V is 0.21. The net moment doesn't change.", "In this method a strain lowers the structure's energy, so it is mechanically unstable, and these results are for it with its symmetry kept.", "A slope of under 1 eV in the volume is within the method's error, so even its sign is unsure.", "The remaining notes are on the crystal's structure and ground state.", "The magnetic order is undecided, since the lowest states are too close to rank with confidence.", "The gap depends on the order: in r²SCAN+U and on the same k-points, another state, with opposed spins and no net moment, has a gap that is 0.39 eV wider."]}, "run_times": {"this_property": ["r²SCAN+U relaxation in a fixed cell, 7 runs (16 atoms, 192 k-points, spin-polarised): from 26 s (2 steps) to 69 s (5 steps) on 16 vCPUs (AMD EPYC), summing to 4.9 min.", "r²SCAN+U single point with band energies, 3 runs (16 atoms, 192 k-points, spin-polarised): from 20 s (bands at 58 k-points) to 21 s (bands at 59 k-points) on 16 vCPUs (AMD EPYC), summing to 61 s.", "Together these used 95 vCPU-minutes."]}}